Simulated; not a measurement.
{"formula": "C13H20BrNO4", "space_group": "P-1", "property": "band gap", "method": {"name": "HSE06, without phonons or spin–orbit coupling, but for the values that name the coupling", "program": "dft", "known_error": "In our tests on crystals of molecules or rare-gas atoms, HSE06's gap was 2 to 4.6 eV narrower than our G₀W₀'s and 3.8 narrower than one measured band gap, though 0.3 above one edge of absorption."}, "notes": ["HSE06's band edges were sought on its k-mesh, at points where the ground state's bands lie at or near their edges, and where its own levels pointed to a narrower gap. So a place that symmetry doesn't fix is usually taken from those bands, and is only rough.", "Coordinates of k are in the reciprocal axes of the conventional cell."], "values": {"band_gap_eV": 4.81, "gap_type": "indirect", "valence_top_at": "zone-boundary point k = (0, 0, 0.5)", "conduction_bottom_at": "zone-boundary point k = (−0.5, 0.5, 0.5)", "least_direct_gap_eV": 4.87, "least_direct_gap_at": "near k = (0.33, 0.25, −0.5)", "band_gap_with_spin_orbit_eV": 4.81}, "structure": {"cell": {"a": 8.654, "b": 9.003, "c": 10.426, "alpha": 103.79, "beta": 112.41, "gamma": 102.16}, "sites": [["C", "2i", 0.0247, 0.4155, 0.2093], ["C", "2i", 0.0544, 0.532, 0.3488], ["C", "2i", 0.1266, 0.0231, 0.9001], ["C", "2i", 0.1397, 0.3376, 0.5811], ["C", "2i", 0.1467, 0.6386, 0.8875], ["C", "2i", 0.2511, 0.5667, 0.8214], ["C", "2i", 0.2578, 0.0478, 0.5583], ["C", "2i", 0.2958, 0.1013, 0.0434], ["C", "2i", 0.3609, 0.234, 0.4373], ["C", "2i", 0.3673, 0.2153, 0.58], ["C", "2i", 0.3956, 0.6953, 0.814], ["C", "2i", 0.4432, 0.7375, 0.3021], ["C", "2i", 0.446, 0.2144, 0.0344], ["H", "2i", 0.0253, 0.9358, 0.9074], ["H", "2i", 0.1309, 0.3828, 0.1933], ["H", "2i", 0.1214, 0.0124, 0.4747], ["H", "2i", 0.1452, 0.9663, 0.8053], ["H", "2i", 0.2071, 0.726, 0.9987], ["H", "2i", 0.2243, 0.1967, 0.3528], ["H", "2i", 0.2465, 0.7556, 0.6549], ["H", "2i", 0.2597, 0.044, 0.6626], ["H", "2i", 0.27, 0.1665, 0.1319], ["H", "2i", 0.3152, 0.4954, 0.8825], ["H", "2i", 0.3148, 0.9584, 0.5229], ["H", "2i", 0.3378, 0.0036, 0.0756], ["H", "2i", 0.3666, 0.6143, 0.2821], ["H", "2i", 0.379, 0.8195, 0.3377], ["H", "2i", 0.3991, 0.3027, -0.012], ["H", "2i", 0.4308, 0.3596, 0.4572], ["H", "2i", 0.4282, 0.1583, 0.3972], ["H", "2i", 0.4392, 0.6282, 0.7396], ["H", "2i", 0.4433, 0.745, 0.1993], ["H", "2i", 0.4845, 0.1428, 0.9585], ["O", "2i", 0.0272, 0.2488, 0.458], ["O", "2i", 0.1945, 0.6067, 0.4606], ["O", "2i", 0.3047, 0.3376, 0.6502], ["O", "2i", 0.3295, 0.8095, 0.76], ["N", "2i", 0.1129, 0.4576, 0.6739], ["Br", "2i", 0.017, 0.1873, 0.8498]], "relaxed_in": "r²SCAN+rVV10", "starting_structure": "a measured one from the Crystallography Open Database"}, "ground_state": {"method": "r²SCAN+rVV10", "program": "dft", "energy_above_hull_meV_per_atom": 176, "band_gap_eV": 3.65, "magnetic_order": "none"}, "notes_on_the_results": {"notes": ["Spin–orbit coupling doesn't change the gap in r²SCAN on this structure, and so is taken not to change HSE06's."]}, "run_times": {"this_property": ["HSE06 single point with band energies (78 atoms, 12 k-points, bands at 6 k-points): 41 s on 32 vCPUs (Intel Xeon).", "r²SCAN single point, 2 runs (78 atoms): 12 s (18 k-points) and 25 s (72 k-points) on 16 vCPUs.", "r²SCAN single point with band energies, 3 runs (78 atoms, 18 k-points): from 18 s (bands at 31 k-points) to 25 s (bands at 70 k-points) on 16 vCPUs, summing to 63 s.", "r²SCAN+SOC single point with band energies (78 atoms, 18 k-points, with a search for the band edges over many further k-points): 22 s on 16 vCPUs (AMD EPYC).", "Together these used 54 vCPU-minutes.", "Of these, the runs added for a study of the band edges with spin–orbit coupling (methods run: r²SCAN, r²SCAN+SOC) used 33 vCPU-minutes.", "A calculation may also rest on runs that weren't added for it."]}}